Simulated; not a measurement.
{"formula": "CaZnO2", "space_group": "Pna2_1", "property": "point defect", "of": {"defect": "interstitial Ca"}, "method": {"name": "DD-RSH-CAM supercell at one k-point, with the atoms held where r²SCAN left them after a search in PBEsol, and corrected for its size", "program": "VASP 6.6.1, with our DFT code for the band gap and the permittivities, and pydefect 0.10.1 for the correction"}, "notes": ["Charges from +2 to 0 were calculated, in a supercell of 64 atoms whose images lie 10.3 Å apart. There, at one mean-value k-point, away from Γ, VASP relaxed six defect structures with PBEsol, and then, with r²SCAN, the best at each charge that the defect held. A relaxation stops, often at its first step in the second functional, once it is predicted to gain under 4 meV more in the first or 8 meV in the second, and that gain is counted. One that runs out of steps may have up to 50 meV left. The size correction (after Kumagai and Oba) uses a static permittivity of 7.2 to 11.1 by axis.", "Only its likeliest places were calculated, so a lower one may have been missed. Only the nearest neighbours are listed, so longer bonds may be left out.", "In our tests on nine oxides of Zn, Cd or main-group metals, DD-RSH-CAM's gap was always wider than the measured one, by 0.7 eV on average. So this gap may be too wide, and levels may lie nearer one edge or both than is given.", "The remaining notes are on the crystal's structure and ground state.", "The gap in r²SCAN is typically 20 to 30% too narrow, by our tests."], "caution": "Some of these results are doubtful; see the notes after them.", "values": {"host_band_gap_eV": 5.49, "stable_charges": null, "transition_levels": [{"charges": "+2/+1", "above_valence_band_eV": null, "below_conduction_band_eV": null}, {"charges": "+1/0", "above_valence_band_eV": null, "below_conduction_band_eV": null}]}, "structure": {"cell": {"a": 6.136, "b": 7.158, "c": 5.151}, "sites": [["Ca", "4a", 0.1047, 0.1218, 0], ["Zn", "4a", 0.0729, 0.6293, 0.019], ["O", "4a", 0.047, 0.6073, 0.4016], ["O", "4a", 0.1031, 0.1405, 0.4508]], "relaxed_in": "r²SCAN", "starting_structure": "a calculated one from the Alexandria database"}, "ground_state": {"method": "r²SCAN", "program": "our DFT code", "energy_above_hull_meV_per_atom": 91, "magnetic_order": "none"}, "notes_on_the_results": {"notes": ["VASP then ran DD-RSH-CAM on two of the defect's structures and on the perfect cell, with the atoms held. Those are the states that were stable in r²SCAN or might become so, and the hybrid hasn't tested any other charge. The valence-band top is the perfect cell's highest level, moved by r²SCAN's step from its k-point to the true top, and the gap of 5.5 eV is DD-RSH-CAM's by our DFT code. DD-RSH-CAM's share of exact exchange falls from 100% at short range to 28% at long range, which is the inverse of the crystal's electronic permittivity, and is half way between at 0.4 Å.", "As the Fermi level rises through the gap, the defect's charge seems to go from +2 to +1, then 0. (+2/+1) isn't settled: at a charge of +1, no state was found that holds its electron, but with a calculated band mass of 0.38 free-electron masses that would be bound too tightly for a hydrogen-like model. (+1/0) isn't settled: at a charge of +1, no state was found that holds its electron, but with a calculated band mass of 0.38 free-electron masses that would be bound too tightly for a hydrogen-like model. It isn't known whether the defect can turn negative.", "Counting from the valence-band top, the study from r²SCAN's energies, in HSE06's gap of 3.8 eV, has (+2/+1) not settled; (+1/0) not settled. Not all of that study's levels are settled.", "At a charge of +2, it has 6 O at 2.26 to 2.40 Å, 2 Zn at 2.62 to 2.74 Å and 2 Ca at 2.73 Å.", "In DD-RSH-CAM some of the charge is in a band at a charge of +1, so that state is left out.", "These further numbers aren't settled. A state at a charge of +1 isn't counted, since some of the charge is in a band. If it is counted, then by DD-RSH-CAM's own states, at +2 and +1, (+2/+1) lies 0.50 eV below the conduction-band bottom. The energy of so spread an electron depends on the cell. At its one k-point, the perfect crystal's lowest empty level lies 0.76 eV above the conduction-band bottom, and the electron gains up to 0.52 eV by exchange with itself.", "The remaining notes are on the crystal's structure and ground state.", "Another structure of this formula, one built by analogy with a form of SrZnO₂, in space group Pnma, lies 57 meV per atom below the crystal."], "on_the_method": {"known_error": "This sort of defect wasn't checked systematically, but donors' levels deeper than 0.1 eV were 0.4 eV from measured ones on average, and anion vacancies' 0.2 eV."}}, "run_times": {"this_property": ["Our DFT code, r²SCAN DFPT permittivity and Born charges with their ground state (16 atoms, 72 k-points, further k-points of its own for the field's response): 28 s on 16 vCPUs (AMD EPYC).", "Our DFT code, RPA@r²SCAN dielectric matrix at one q-point with its ground state (16 atoms, 2 k-points, 944 empty bands, 150 eV screening cutoff): 19 s on 16 vCPUs (AMD EPYC).", "Our DFT code, DD-RSH-CAM single point (16 atoms, 54 k-points): 58 s on 16 vCPUs (AMD EPYC).", "Our DFT code, DD-RSH-CAM's screened stand-in single point with band energies (16 atoms, 54 k-points, bands at 1 k-point): 90 s on 16 vCPUs (AMD EPYC).", "Our DFT code, r²SCAN single point (16 atoms, 48 k-points): 12 s on 4 vCPUs (AMD EPYC).", "Our DFT code, HSE06 single point with band energies (16 atoms, 54 k-points, bands at 1 k-point): 81 s on 16 vCPUs (AMD EPYC).", "Our DFT code, r²SCAN single point with band energies (16 atoms, 96 k-points, bands at 4 k-points): 17 s on 4 vCPUs (AMD EPYC).", "Our DFT code, r²SCAN DFPT Γ-point phonons, permittivity and Born charges with their ground state (16 atoms, 72 k-points, further k-points of its own for the field's response): 51 s on 16 vCPUs (AMD EPYC).", "pydefect, finite-size charge corrections, 7 runs: 2 to 3 s each on 4 vCPUs, summing to 16 s.", "Its runs, timed or not, include those on the perfect crystal, and the semilocal search for the defect's structures."]}}